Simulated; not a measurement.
{"formula": "SrGe2As2", "space_group": "P4_2mc", "property": "refractive index and optical absorption", "method": {"name": "r²SCAN+rVV10 by independent particles, moved to HSE06's gap, without excitons, local fields, phonons or spin–orbit coupling", "program": "dft", "known_error": "In our tests on 54 crystals with direct gaps over 1.2 eV, it missed the refractive index measured below the gap by 3% on average, while Abbe numbers were about a quarter too high, and absorption near the edge was often only half the measured."}, "caution": "The crystal's structure or ground state is in some doubt; see the notes after the results.", "values": {"refractive_index_at_long_wavelengths": 3.48, "electronic_permittivity": 12.1, "refractive_index_at_589_nm": 4.66, "refractive_index_at_589_nm_by_polarisation": {"across c": 4.9, "along c": 4.14}, "birefringence_at_long_wavelengths": 0.389, "birefringence_at_589_nm": 0.757, "abbe_number": null, "onset_of_direct_absorption_at_1_per_μm_eV": 1.5, "onset_above_band_gap_eV": 0.99, "onset_of_direct_absorption_at_10_per_μm_eV": 1.98, "direct_absorption_at_589_nm_per_μm": 18, "efficiency_of_an_ideal_solar_cell_0.5_μm_thick_by_direct_absorption_percent": 7.0}, "structure": {"cell": {"a": 7.699, "c": 8.442}, "sites": [["Sr", "2a", 0, 0, 0], ["Sr", "2c", 0, 0.5, 0.0228], ["Ge", "4e", 0.1624, 0.5, 0.6095], ["Ge", "4e", 0.3331, 0.5, 0.365], ["As", "8f", 0.2264, 0.239, 0.7567]], "relaxed_in": "r²SCAN+rVV10", "starting_structure": "a guess, made by putting other elements into another crystal's structure, and relaxing or resizing it with learned potentials"}, "ground_state": {"method": "r²SCAN+rVV10", "program": "dft", "energy_above_hull_meV_per_atom": 28, "magnetic_order": "none"}, "notes_on_the_results": {"notes": ["Every transition is moved up by 0.29 eV, which makes the least direct gap 0.71 eV, as in HSE06. The band gap in HSE06 is 0.51 eV, and without phonons nothing is absorbed between the two.", "The transition across r²SCAN+rVV10's least direct gap, at Γ, is forbidden or nearly so: its Kane energy 2|p|²/m is under 0.01 eV. The first transition at that point whose mean Kane energy is 1 eV or more lies 1.29 eV higher.", "Direct absorption that is under 1 per μm, but can still matter in a thick piece, begins at the least direct gap of 0.71 eV.", "Some polarisation reaches 1 per μm at 1.47 eV, and at 1.79 eV all of them do, a spread of 0.32 eV. By axis, it is first reached at 1.47 eV across c and 1.79 eV along c.", "Up to 8 eV, the mean ε₂, smoothed by 0.1 eV, has a peak of 17 at 4.1 eV.", "Light of 589 nm lies above the direct gap, so the index there is the real part of a complex one, which we haven't tested and which can change fast with the wavelength. The mean index doesn't rise from 656 nm to 486, where it is 4.41 and 4.13, so it has no Abbe number.", "Sunlight (AM1.5G) offers 66.5 mA/cm² above the band gap of 0.51 eV, of which a film 500 nm thick on a mirror, with no reflection at its front, absorbs 32.5 by direct transitions. With only the radiative loss of a perfect absorber with that gap, a film's efficiency would be 7.0%.", "The onsets share the error of HSE06's gap. In our tests on 27 semiconductors to which it gave under 1 eV, HSE06 missed the measured gap by 0.2 eV on average.", "The remaining notes are on the crystal's structure and ground state.", "In r²SCAN+rVV10, a gap as narrow as this crystal's is often half the real one, or less."]}, "run_times": {"this_property": ["HSE06 single point with band energies, 2 runs (20 atoms, 32 k-points): 39 s (bands at 2 k-points) and 51 s (bands at 3 k-points) on 32 vCPUs (AMD EPYC).", "r²SCAN+rVV10 single point with independent-particle optics (20 atoms, 5×5×5 k-mesh, 247 bands, k·p interpolation between the k-points): 42 s on 16 vCPUs (AMD EPYC).", "r²SCAN+rVV10 single point with independent-particle optics (20 atoms, 5×5×5 k-mesh, 1 k-point for the optics, 46 empty bands): 31 s on 16 vCPUs (AMD EPYC).", "Together these used 67 vCPU-minutes."]}}